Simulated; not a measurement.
{"formula": "Ba2AgZn7", "space_group": "P-4m2", "property": "relaxed structure and formation energy", "method": {"name": "r²SCAN", "program": "dft", "known_error": "On alloys and other crystals with few anions or none in our tests, it missed measured formation enthalpies by 0.05 eV per atom and volumes by 1.5% on average. Its competing phases and elements may have used any of our builds. Put on one zero, their energies agreed within 0.13 meV per atom in nine of ten, but about one magnetic run in fifty ended in another state."}, "notes": ["The hull is built from a list of measured and predicted phases of these elements, in the same method. Most of those were relaxed by a learned potential and then loosely by DFT, which in a few left the potential's cell as it was.", "In our tests the cohesive energies of 22 transition metals missed by 0.4 eV per atom on average, and a compound carries its elements' errors in proportion.", "The states at the Fermi level are averaged over about 0.1 eV.", "A label such as Zn1 counts that element's sites, in the structure's order.", "The formation energy is relative to bcc Ba, fcc Ag and hcp Zn.", "Our list of phases has no other structure of this formula, so none was compared."], "structure": {"cell": {"a": 4.543, "c": 10.778}, "sites": [["Ba", "2g", 0, 0.5, 0.2518], ["Ag", "1a", 0, 0, 0], ["Zn", "1b", 0.5, 0.5, 0], ["Zn", "1c", 0.5, 0.5, 0.5], ["Zn", "1d", 0, 0, 0.5], ["Zn", "2g", 0, 0.5, 0.6185], ["Zn", "2g", 0, 0.5, 0.8763]], "relaxed_in": "r²SCAN", "before_relaxation": {"source": "a calculated one from the Alexandria database", "space_group": "P-4m2", "cell": {"a": 4.547, "c": 11.137}, "sites": [["Ba", "2g", 0, 0.5, 0.2547], ["Ag", "1a", 0, 0, 0], ["Zn", "1b", 0.5, 0.5, 0], ["Zn", "1c", 0.5, 0.5, 0.5], ["Zn", "1d", 0, 0, 0.5], ["Zn", "2g", 0, 0.5, 0.6223], ["Zn", "2g", 0, 0.5, 0.8696]]}}, "values": {"formation_energy_eV_per_atom": -0.19, "energy_above_hull_meV_per_atom": 74, "cohesive_energy_eV_per_atom": 1.91, "band_gap_eV": 0.0, "states_at_fermi_level_per_eV_per_atom": 0.65, "unenhanced_sommerfeld_coefficient_mJ_per_K2_per_mol_of_atoms": 1.53, "density_g_per_cm3": 6.27, "volume_Å3_per_atom": 22.24, "magnetic_order": "none", "dimensions_of_bonding": 3, "is_polar": false, "nearest_neighbours_Å": {"Zn–Zn": 2.61, "Ag–Zn": 2.63, "Ba–Zn": 3.5}, "neighbours": {"Ba": "14 Zn (8 at 3.50, 4 at 3.51 and 2 at 3.54 Å) and 2 Ag at 3.54 Å", "Ag": "8 Zn (4 at 2.63 and 4 at 3.21 Å) and 4 Ba at 3.54 Å", "Zn1": "4 Zn at 2.63 Å, 4 Ag at 3.21 Å and 4 Ba at 3.54 Å [distorted cuboctahedron]", "Zn2 and Zn3": "8 Zn (4 at 2.61 and 4 at 3.21 Å) and 4 Ba at 3.51 Å", "Zn4": "5 Zn (4 at 2.61 and 1 at 2.78 Å) and 4 Ba at 3.50 Å", "Zn5": "2 Ag at 2.63 Å, 3 Zn (2 at 2.63 and 1 at 2.78 Å) and 4 Ba at 3.50 Å"}, "lowest_mixture_of_other_formulas": [{"formula": "BaZn5", "space_group": "Cmcm", "share_of_atoms": 0.84, "formation_energy_eV_per_atom": -0.26, "structure_is_from": "the Materials Project"}, {"formula": "BaAg2", "space_group": "P6/mmm", "share_of_atoms": 0.12, "formation_energy_eV_per_atom": -0.291, "structure_is_from": "the Materials Project"}, {"formula": "BaAg", "space_group": "Pnma", "share_of_atoms": 0.04, "formation_energy_eV_per_atom": -0.267, "structure_is_from": "the Materials Project"}], "energy_above_that_mixture_meV_per_atom": 74}, "notes_on_the_results": {"notes": ["DFT reaches this structure both by itself and after a learned potential has taken the relaxation's first steps. No distortion of lower symmetry was looked for, except any that an order of spins or orbitals brings, so the crystal may be unstable against one.", "The BaAg₂ in the mixture lies 7 meV per atom below a measured form, which is in space group Imma (COD 2009180).", "No lower state came from starting with parallel spins. The first, coarse run had moments, which died in the relaxation."]}, "run_times": {"relaxation_and_ground_state": ["The learned potential PET-MAD, first guess at the structure, which DFT may not use (10 atoms): 9 s on 4 vCPUs (AMD EPYC).", "r²SCAN single point, 6 runs (10 atoms): from 13 s (144 k-points, light settings) to 72 s (36 k-points, spin-polarised) on 4 vCPUs (Intel Xeon), summing to 4.5 min.", "r²SCAN relaxation, 4 runs (10 atoms): from 9 s (192 k-points, 7 steps) to 45 s (196 k-points, 11 steps) on 16 vCPUs, summing to 2.1 min.", "r²SCAN relaxation (10 atoms, 72 k-points, 5 steps): 33 s on 4 vCPUs (Intel Xeon).", "r²SCAN single point with band energies (10 atoms, 196 k-points, bands at 121 k-points): 15 s on 16 vCPUs (AMD EPYC).", "Together these used 59 vCPU-minutes."]}}